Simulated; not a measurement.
{"formula": "RbCrTe2", "space_group": "R3m", "property": "magnetocrystalline anisotropy and orbital moments", "method": {"name": "r²SCAN with spin–orbit coupling, in the projected form, by second variation", "program": "dft", "known_error": "On insulators with first-row d³ or high-spin d⁵ ions in our tests, it missed the measured anisotropy by up to 0.35 meV per magnetic atom. On eight of those in the DFT code, second variation missed by up to 0.13 meV, which was half of that crystal's measured value, and gave the wrong sign for one with a tiny anisotropy. r²SCAN has no unique form for spins that can tilt. On 60 random magnets with small cells, in the DFT code but with older PAW data and coarser k-meshes, the spin–orbit part in its multicollinear form, which we trust less, differed from the projected form's by a median of 21%, and had the other sign for 6. In the projected form, second variation came within 10% of self-consistent runs for 56 of the 58 of those that had both."}, "notes": ["These values belong to the calculated collinear order, which may well not be the real one, and another order would have others.", "The anisotropy field is 2K/M, the magnetic hardness is √(K/μ₀M²), and the bound on the energy product is for a coercivity as large as that field.", "The anisotropy is for 0 K, and includes the dipolar energy. We haven't tested the orbital moments against measurements.", "An element's sites are numbered as they come in the structure.", "The remaining notes are on the crystal's structure and ground state.", "Without a U, the gap in r²SCAN+rVV10 of a compound with moments on an open d shell can be several times too narrow.", "With spin–orbit coupling a gap in r²SCAN+rVV10 is usually too narrow, so it needn't be nearer the real one than the gap without.", "r²SCAN+rVV10 can choose the wrong magnetic order, or give one to a crystal that really has none."], "caution": "Some of these results are doubtful; see the notes after them.", "structure": {"cell": {"a": 4.138, "c": 24.71}, "sites": [["Rb", "3a", 0, 0, 0], ["Cr", "3a", 0, 0, 0.1677], ["Te", "3a", 0, 0, 0.559], ["Te", "3a", 0, 0, 0.776]], "relaxed_in": "r²SCAN+rVV10", "starting_structure": "a calculated one from the Alexandria database"}, "values": {"anisotropy_constant_MJ_per_m3": 0.22, "anisotropy_energy_meV_per_magnetic_atom": 0.17, "easy_axis": "c", "direction_is_clear_of_the_known_error": false, "anisotropy_field_T": 2.0, "magnetic_hardness_parameter": 1.85, "bound_on_the_energy_product_kJ_per_m3": 16, "spin_magnetisation_T": 0.29, "orbital_moments_μB": {"spins along c": {"Cr": 0.029, "Te1": 0.023, "Te2": 0.023}, "spins along a": {"Cr": 0.02, "Te1": 0.021, "Te2": 0.021}}}, "ground_state": {"method": "r²SCAN+rVV10", "program": "dft", "energy_above_hull_meV_per_atom": 0, "magnetic_order": "ferromagnetic", "kind_of_order_is_decided_in_this_method": false}, "notes_on_the_results": {"notes": ["Spin–orbit coupling is added to the collinear state by second variation. In r²SCAN the spin moments within atomic spheres are Cr 3.23, Te1 −0.14, Te2 −0.15 μB. Without spin–orbit coupling, and on a rough k-mesh, the gap is about 0.7 eV.", "The easy axis comes out as c. Spins at right angles to it, along a, cost 0.170 meV per magnetic atom more, so K = 0.223 MJ/m³, to within about 0.028 from the k-points and their smearing. In our tests on insulators semilocal functionals have missed by as much as this K, so which direction is easiest is in some doubt.", "In meV per magnetic atom, the energy along a less that along c is made of +0.209 from spin–orbit coupling in second variation and −0.039 from the dipolar fields between the atoms (without a sample's shape). Half the change in each element's spin–orbit energy is Rb +0.001, Cr −0.016, Te +0.270. That splits what two elements cause together equally between them, and would add up to the first part if second order were exact.", "Orbital moments are means over a site's atoms, projected on orthogonalised (Löwdin) atomic orbitals, in second variation, and positive where parallel to the atom's spin.", "The dipolar part is summed over the spin density of the run without spin–orbit coupling. It leaves out each atom's field on itself, taking an atom to be all the points that lie nearest to it. With touching spheres as the atoms, it would be −0.037 meV per magnetic atom, in place of −0.039.", "In its projected form, r²SCAN sees the spin density only along the direction that is being tested, so a tilt of the spins away from that direction has no exchange field.", "The finest k-mesh has 1,568 points, with a smearing of 0.05 eV. The directions are compared by their free energies at that smearing. The PAW data and the cutoff, of 528 eV, are the defaults of the DFT code.", "The remaining notes are on the crystal's structure and ground state.", "The magnetic order is undecided, since the lowest states are too close to rank with confidence.", "The gap depends on the order: in r²SCAN+rVV10 and on the same k-points, another state, with opposed spins and no net moment, has a gap that is 0.15 eV wider."]}, "run_times": {"this_property": ["r²SCAN single point (4 atoms, 196 k-points, spin-polarised): 11 s on 4 vCPUs (Intel Xeon).", "NumPy and SciPy, dipolar sum over the spin density: 2 s on 4 vCPUs (Intel Xeon).", "r²SCAN single point with force-theorem magnetic anisotropy, continued from the converged state (4 atoms, 196 k-points, 1,568-point k-mesh for the non-self-consistent bands, spin-polarised): 75 s on 4 vCPUs (Intel Xeon).", "Together these used 5.9 vCPU-minutes."]}}